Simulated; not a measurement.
{"formula": "Ca3GeO", "space_group": "Pnma", "property": "surface energy and band edges", "of": {"face": "(1 2 1)", "termination": "4 Ca, with Ca at 1.31 Å beneath it as cut"}, "method": {"name": "r²SCAN on a slab, with HSE06 for the band edges that are marked so", "program": "dft", "known_error": "In our tests on ten faces, ionisation energies were on average 0.4 eV off in HSE06 and 0.8 in r²SCAN, and up to 1.1 and 1.7 too low (MgO), and seven faces' affinities 0.3 and 0.4 eV off on average, and up to 0.9 and 1.2; the surface energy is untested."}, "notes": ["The band edges are the crystal's own, and leave out the face's states in the gap.", "The cut breaks 11.2 Ca–Ge (3.12 to 3.39 Å) and 6.4 Ca–O (2.37 Å) bonds per nm², besides 8.0 Ca–Ge (3.58 Å) contacts, for the two new faces together.", "The slab is bare and stoichiometric. A learned potential (PET-OMat) chose its cut and starting positions, from which r²SCAN relaxed it, with its middle held. A reconstruction may have been missed."], "caution": "Some of these results are doubtful; see the notes after them.", "values": {"surface_energy_J_per_m2": 0.86, "ionisation_energy_eV": 1.69, "electron_affinity_eV": 1.26, "ionisation_energy_hse06_eV": 1.77, "electron_affinity_hse06_eV": 1.09, "gap_at_face_eV": 0.16, "empty_surface_states_below_conduction_bottom_eV": 0.27, "tensile_surface_stress_averaged_over_directions_N_per_m": 0.8, "outer_atoms_move_out_from_slab_middle_A": {"Ca": -0.31}}, "structure": {"cell": {"a": 6.649, "b": 9.413, "c": 6.669}, "sites": [["Ca", "4c", 0.002, 0.25, 0.0384], ["Ca", "8d", 0.2353, 0.0195, 0.7352], ["Ge", "4c", 0.4934, 0.25, -0.0011], ["O", "4a", 0, 0, 0]], "relaxed_in": "r²SCAN", "starting_structure": "a measured one from the Crystallography Open Database", "slab": {"atoms": 120, "thickness_A": 20.0, "surface_cell": {"a": 9.42, "b": 13.31, "gamma": 89.9}}}, "ground_state": {"method": "r²SCAN", "program": "dft", "energy_above_hull_meV_per_atom": 0, "magnetic_order": "none"}, "notes_on_the_results": {"notes": ["The ionisation energy lies outside the usual range, so it may be wrong.", "The remaining notes are on the crystal's structure and ground state.", "In r²SCAN, a gap as narrow as this crystal's is often half the real one, or less."]}, "run_times": {"this_property": ["The learned potential PET-OMat, screening and relaxations of candidate slabs, 4 runs (at most 128 atoms): from 58 s (1 face) to 6.6 min (12 faces) on 16 vCPUs, summing to 11 min.", "r²SCAN relaxation in a fixed cell, 6 runs (cell with vacuum): from 4.1 min (40 atoms, 12 k-points, 7 steps) to 22 min (120 atoms, 6 k-points, 6 steps) on 16 vCPUs (AMD EPYC), summing to 57 min.", "r²SCAN single point, 10 runs: from 28 s (20 atoms, 567 k-points) to 7.9 min (60 atoms, 81 k-points, cell with vacuum) on 16 vCPUs (AMD EPYC), summing to 25 min.", "r²SCAN single point, 6 runs: from 26 s (20 atoms, 90 k-points) to 90 s (40 atoms, 6 k-points, cell with vacuum) on 4 vCPUs (AMD EPYC), summing to 5.4 min.", "r²SCAN single point with band energies, 3 runs (bands at 14 k-points, cell with vacuum): from 3.9 min (60 atoms, 15 k-points) to 13 min (120 atoms, 9 k-points) on 16 vCPUs (AMD EPYC), summing to 22 min.", "r²SCAN single point with band energies, 2 runs (20 atoms, bands at 1 k-point): 12 s (32 k-points) and 13 s (54 k-points) on 4 vCPUs (AMD EPYC).", "HSE06 single point, 3 runs: from 2.0 min (20 atoms, 32 k-points) to 12 min (40 atoms, 6 k-points, cell with vacuum) on 16 vCPUs (AMD EPYC), summing to 25 min.", "HSE06 single point (80 atoms, 4 k-points, cell with vacuum): 51 min on 32 vCPUs (AMD EPYC).", "Together these used 65 vCPU-hours.", "These runs were for 4 cuts of its faces together."]}}